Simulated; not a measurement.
{"formula": "Nb3Si", "space_group": "I-4", "property": "dilute substitutional solute", "of": {"solute": "P"}, "method": {"name": "r²SCAN supercell, relaxed in a fixed cell and corrected for its strain", "program": "dft", "known_error": "In pure non-magnetic metals, plain r²SCAN missed 22 measured heats of solution by 0.13 eV on average and up to 0.5, 32 changes of volume by 0.6 Å³ and up to 3.8, with transition metals' the worst, and 18 bindings with a vacancy by 0.07 eV and up to 0.2, and all three heats at saturation were 0.3 to 0.7 eV too high; no compound was checked."}, "notes": ["One atom of P took the place of one of Si or Nb in a supercell of 48 atoms that repeats every 10.3 Å, and the atoms were relaxed in the fixed cell. Each of four unlike sites was calculated.", "An element's sites are numbered in the order in which the structure lists them."], "caution": "The crystal's structure or ground state is in some doubt; see the notes after the results.", "structure": {"cell": {"a": 10.292, "c": 5.147}, "sites": [["Nb", "8g", 0.014, 0.143, 0.2356], ["Nb", "8g", 0.0822, 0.5968, 0.0124], ["Nb", "8g", 0.1926, 0.7165, 0.4961], ["Si", "8g", 0.0263, 0.2086, 0.7323]], "relaxed_in": "r²SCAN", "starting_structure": "a calculated one from the Materials Project"}, "values": {"replaces": "Si", "heat_of_solution_from_its_element_eV": -3.04, "chemical_potential_of_the_replaced_atom_for_that_heat_from_its_element_eV": -1.97, "heat_of_solution_at_saturation_eV": -0.13, "change_of_volume_Å3_per_solute_atom": -2.0}, "ground_state": {"method": "r²SCAN", "program": "dft", "energy_above_hull_meV_per_atom": 47, "magnetic_order": "none"}, "notes_on_the_results": {"notes": ["Its heat of solution on Si is −3.04 eV, counted from black P (space group Cmce; measured enthalpies usually start from red P or else from white P, which lies higher), so dissolving it gives off heat. By these energies the host lies above a mixture of other phases, and so can't grow in equilibrium. The conditions that those would set stand in for its growth, with a chemical potential, counted from the element at 0 K, of −1.97 eV for Si. The heat would be 0.01 eV on Nb3, 0.16 eV on Nb2 and 1.12 eV on Nb1. At saturation the heat on Si is −0.13 eV, with chemical potentials, counted from the elements at 0 K, of −2.91 eV for P and −1.97 eV for Si, in equilibrium with elemental Nb, solid Nb₅Si₃ from the Materials Project and solid Nb₃P from the Materials Project. With little or no cost even then, it may dissolve far beyond the dilute limit, or form a compound that isn't listed. The host lies 47 meV per atom above its competing phases of other formulas, and is taken as level with them for the chemical potentials, which is a convention: setting them by the host and some of those phases could move a heat by many times that much.", "With the P on Si, relaxing moves the nearest atoms: 9 Nb by 0.03 Å inwards on average. The P ends 0.04 Å off the site, and as nearest neighbours has 9 Nb at 2.56 to 2.87 Å. By the cell's stress and the host's bulk modulus, each atom of P would shrink the crystal by 2.0 Å³, or 12% of a mean atom's volume. This state has no moments, and no run started with one on the solute.", "On Nb3 the P would change the volume by −7.7 Å³, ends 0.71 Å off the site, and has 8 Nb at 2.60 to 3.11 Å and 2 Si at 2.64 Å. On Nb2 it would change the volume by −1.7 Å³, ends 0.76 Å off the site, and has 6 Nb at 2.48 to 2.97 Å. On Nb1 it would change the volume by +2.7 Å³, ends 0.98 Å off the site, and has 2 Si at 2.42 to 2.87 Å and 5 Nb at 2.46 to 2.74 Å.", "No site between the atoms was calculated. Each cell was relaxed again after the P had been pushed 0.3 Å off its place, so that no symmetry could hold it. That gained no more than 0.02 eV. A lower form may still have been missed. Zero-point motion and the entropy of vibrations are left out.", "The remaining notes are on the crystal's structure and ground state.", "Another structure of this formula, a measured one (COD 2106741) in space group P4_2/n, lies 36 meV per atom below the crystal."]}, "run_times": {"this_property": ["Choice of a supercell: 2 s on 16 vCPUs (AMD EPYC).", "r²SCAN single point (16 atoms, 600 k-points): 64 s on 16 vCPUs (AMD EPYC).", "r²SCAN single point, 10 runs: from 50 s (16 atoms, 600 k-points) to 3.3 min (48 atoms, 200 k-points) on 16 vCPUs, summing to 20 min.", "r²SCAN relaxation in a fixed cell, 12 runs (48 atoms, 3×3×3 k-mesh): from 51 s (5 steps) to 99 s (9 steps) on 16 vCPUs (AMD EPYC), summing to 14 min.", "Together these used 9.4 vCPU-hours.", "Its runs, timed or not, include those on the perfect crystal, but not any shared ones behind its elements' energies and its competing phases."]}}